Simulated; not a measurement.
{"formula": "C7H4ClFO", "space_group": "P2_1/c", "property": "band gap", "method": {"name": "HSE06, without phonons or spin–orbit coupling, but for the values that name the coupling", "program": "dft", "known_error": "In our tests on crystals of molecules or rare-gas atoms, HSE06's gap was 2 to 4.6 eV narrower than our G₀W₀'s and 3.8 narrower than one measured band gap, though 0.3 above one edge of absorption."}, "notes": ["HSE06's band edges were sought on its k-mesh, at points where the ground state's bands lie at or near their edges, and where its own levels pointed to a narrower gap. So a place that symmetry doesn't fix is usually taken from those bands, and is only rough.", "Coordinates of k are in the reciprocal axes of the conventional cell."], "structure": {"cell": {"a": 9.507, "b": 9.037, "c": 7.337, "beta": 95.43}, "sites": [["C", "4e", 0.0839, 0.2359, 0.3754], ["C", "4e", 0.1426, 0.1277, 0.9227], ["C", "4e", 0.1614, 0.1105, 0.4268], ["C", "4e", 0.275, 0.1193, 0.023], ["C", "4e", 0.2926, 0.1142, 0.5265], ["C", "4e", 0.3426, 0.5202, 0.5815], ["C", "4e", 0.349, 0.249, 0.0759], ["H", "4e", 0.0186, 0.7262, 0.2014], ["H", "4e", 0.0856, 0.0278, 0.8818], ["H", "4e", 0.3485, 0.0126, 0.5641], ["H", "4e", 0.4507, 0.2419, 0.1551], ["O", "4e", 0.4435, 0.5356, 0.6895], ["Cl", "4e", 0.2626, 0.6844, 0.4742], ["F", "4e", 0.107, 0.5222, 0.8746]], "relaxed_in": "r²SCAN+rVV10", "starting_structure": "a measured one from the Crystallography Open Database"}, "values": {"band_gap_eV": 4.11, "gap_type": "indirect", "valence_top_at": "Γ", "conduction_bottom_at": "zone-boundary point k = (0.5, 0, 0)", "least_direct_gap_eV": 4.15, "least_direct_gap_at": "near k = (0.5, 0.33, 0)", "band_gap_with_spin_orbit_eV": 4.11}, "ground_state": {"method": "r²SCAN+rVV10", "program": "dft", "energy_above_hull_meV_per_atom": 266, "band_gap_eV": 3.35, "magnetic_order": "none"}, "notes_on_the_results": {"notes": ["Spin–orbit coupling doesn't change the gap in r²SCAN on this structure, and so is taken not to change HSE06's.", "The remaining notes are on the crystal's structure and ground state.", "Its volume ends 5% smaller than in the measured structure from which it began. The calculation leaves out thermal and zero-point expansion."]}, "run_times": {"this_property": ["HSE06 single point with band energies (56 atoms, 12 k-points, bands at 7 k-points): 29 s on 16 vCPUs (AMD EPYC).", "r²SCAN single point, 2 runs (56 atoms): 5 s (16 k-points) and 9 s (60 k-points) on 16 vCPUs (AMD EPYC).", "r²SCAN single point with band energies, 2 runs (56 atoms, 16 k-points): 18 s (bands at 68 k-points) and 19 s (bands at 44 k-points) on 16 vCPUs (AMD EPYC).", "r²SCAN+SOC single point with band energies (56 atoms, 16 k-points, with a search for the band edges over many further k-points): 17 s on 16 vCPUs (AMD EPYC).", "Together these used 26 vCPU-minutes.", "Of these, the runs added for a study of the band edges with spin–orbit coupling (methods run: r²SCAN, r²SCAN+SOC) used 18 vCPU-minutes.", "A calculation may also rest on runs that weren't added for it."]}}